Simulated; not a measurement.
{"formula": "Ca2ZnSi2O7", "space_group": "P-42_1m", "property": "relaxed structure and ground state", "method": {"name": "LDA", "program": "dft", "in_general": "The crystal is relaxed with density functional theory in a plane-wave PAW code, using LDA, the local density approximation, with spin. DFT starts from a learned potential's guess (PET-MAD or PET-OMat) where that lies near the starting structure, and from the starting structure too where the guess goes far. A few collinear magnetic orders are tried wherever a moment survives, and the relaxation keeps the starting symmetry unless such an order lowers it. All this is at 0 K, for perfectly ordered crystals, without zero-point energy, spin–orbit coupling, a Hubbard U or long-range dispersion forces.", "caveats": ["Its PAW files were made for PBE, and in tests two programs' LDA formation energies typically differed by 0.01 eV per atom, and by 0.02 in oxides."]}, "values": {"volume_Å3_per_atom": 12.12, "density_g_per_cm3": 3.58, "formation_energy_eV_per_atom": -3.075, "band_gap_eV": 4.15, "least_direct_gap_eV": 4.36, "magnetic_order": "none"}, "structure": {"cell": {"a": 7.7, "c": 4.907}, "sites": [["Ca", "4e", 0.1667, 0.6667, 0.4957], ["Zn", "2a", 0, 0, 0], ["Si", "4e", 0.3581, 0.8581, 0.0653], ["O", "2c", 0, 0.5, 0.8131], ["O", "4e", 0.359, 0.859, 0.7403], ["O", "8f", 0.0829, 0.183, 0.776]], "relaxed_in": "LDA", "starting_structure": "a measured one from the Crystallography Open Database", "before_relaxation": {"space_group": "P-42_1m", "cell": {"a": 7.828, "c": 5.014}, "sites": [["Ca", "4e", 0.1678, 0.6678, 0.4939], ["Zn", "2a", 0, 0, 0], ["Si", "4e", 0.3607, 0.8607, 0.0606], ["O", "2c", 0, 0.5, 0.8229], ["O", "4e", 0.36, 0.86, 0.7449], ["O", "8f", 0.0818, 0.1885, 0.7847]]}}, "measured": ["Measured at an unlisted temperature: a = 7.828 Å and c = 5.014 Å (Louisnathan, Zeitschrift für Kristallographie 130, 427, 1969; COD 9008187). The relaxed volume is 5.3% smaller. In the measured cell, the relaxed fractional coordinates put every atom within 0.07 Å of its measured place."], "notes_on_the_results": {"notes": ["Relaxed Ca₂ZnSi₂O₇: space group P-42_1m, 24 atoms in the primitive cell, 12.12 Å³ per atom, 3.58 g/cm³", "Neighbours: Ca has 8 O at 2.35 to 2.64 Å. Zn has 4 O at 1.90 Å [ZnO₄ tetrahedron]. Si has 4 O (1 at 1.59, 2 at 1.62 and 1 at 1.66 Å) [SiO₄ tetrahedron, angles 101 to 119°]. O1 has 2 Si at 1.66 Å (138° apart) and 2 Ca at 2.39 Å. O2 has 1 Si at 1.59 Å and 3 Ca (1 at 2.41 and 2 at 2.64 Å). O3 has 1 Si at 1.62 Å, 1 Zn at 1.90 Å (Si–O–Zn 116°) and 2 Ca at 2.35 and 2.63 Å. The shortest Ca–Si distance is 2.97 Å, Zn–Si 2.98 Å, Si–Si 3.09 Å, Ca–Ca 3.63 Å and Ca–Zn 3.76 Å.", "Formation energy: −3.075 eV per atom, from fcc Ca (space group Fm-3m), hcp Zn (space group P6_3/mmc), Si (space group Fd-3m) and O₂ molecules.", "Magnetism: no moments survive from a start with parallel spins.", "Band gap (LDA): 4.15 eV, indirect, from Z to Γ. The least direct gap is 4.36 eV, at Γ."]}, "run_times": {"this_calculation": ["The learned potential PET-MAD, first guess at the structure, which DFT may not use (24 atoms): 10 s on 4 vCPUs (Intel Xeon).", "LDA single point, 2 runs (24 atoms): 25 s (45 k-points, spin-polarised) and 25 s (128 k-points) on 4 vCPUs (Intel Xeon).", "LDA relaxation (24 atoms, 45 k-points, 6 steps): 24 s on 4 vCPUs (Intel Xeon).", "LDA single point with band energies, 3 runs (24 atoms, 45 k-points): from 15 s (bands at 7 k-points) to 35 s (bands at 43 k-points) on 4 vCPUs (Intel Xeon), summing to 75 s.", "Together these used 11 vCPU-minutes."]}}